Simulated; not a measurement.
{"formula": "Ba2Zn2P2O", "space_group": "C2/m", "property": "spin–orbit splittings at the band edges", "method": {"name": "r²SCAN with spin–orbit coupling", "program": "our DFT code", "known_error": "In our tests on 11 semiconductors with no atom heavier than tellurium, r²SCAN's split-off energies were typically 5% under the measured ones (in Carrier and Wei, arXiv:cond-mat/0403409), while its gaps are usually too narrow, and its spin splittings have had only one test against measurement (Sakano et al., arXiv:1205.3005)."}, "notes": ["The bands, and so the gap, were made self-consistent with spin–orbit coupling, with no atom moved.", "The crystal has an inversion, which with time reversal keeps every level twofold, so no band's spins are split.", "Coordinates of k are in the reciprocal axes of the conventional cell.", "The remaining notes are on the crystal's structure and ground state.", "The gap of an oxide of Zn, Cd, In or tetravalent Sn in r²SCAN is often half the real one."], "structure": {"cell": {"a": 12.029, "b": 4.027, "c": 7.359, "beta": 122.38}, "sites": [["Ba", "4i", 0.4535, 0, 0.7087], ["Zn", "4i", 0.1951, 0, 0.0826], ["P", "4i", 0.1927, 0, 0.7348], ["O", "2a", 0, 0, 0]], "relaxed_in": "r²SCAN", "starting_structure": "a calculated one from the Open Quantum Materials Database"}, "values": {"r²SCAN_gap_without_the_coupling_eV": 1.18, "r²SCAN_gap_with_the_coupling_eV": 1.17, "valence_top_at": "Γ", "conduction_bottom_at": "zone-boundary point k = (1, 0, 0)", "valence_spin_splitting_meV": 0, "valence_spin_splitting_coefficient_α_eV_Å": 0, "conduction_spin_splitting_meV": 0, "conduction_spin_splitting_coefficient_α_eV_Å": 0}, "ground_state": {"method": "r²SCAN", "program": "our DFT code", "energy_above_hull_meV_per_atom": 15, "magnetic_order": "none"}, "repeats": [{"of": "a study of the band edges with spin–orbit coupling", "report": ["VASP calculated the crystal again in r²SCAN with spin–orbit coupling, self-consistently and with no atom moved. VASP's levels were taken at the k-points of our DFT code's edges. The bands without the coupling are our DFT code's.", "Band gap with the coupling: 1.17 eV, indirect, from Γ to the zone-boundary point k = (1, 0, 0). Here k is in the reciprocal axes of the conventional cell.", "Without the coupling, neither edge is a threefold level that lies clear of the other bands, so no split-off energy is given.", "The crystal has an inversion, which with time reversal keeps every level twofold, so no band's spins are split."]}], "notes_on_the_results": {"notes": ["Without the coupling, neither edge is a threefold level that lies clear of the other bands, so no split-off energy is given."]}, "run_times": {"this_property": ["Our DFT code, r²SCAN+SOC single point with band energies (7 atoms, 60 k-points, with a search for the band edges over many further k-points): 11 s on 16 vCPUs (AMD EPYC)."]}}